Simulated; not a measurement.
{"formula": "BaPt(AsO4)2", "space_group": "C2/m", "property": "lattice thermal conductivity", "of": {"temperature_K": 300}, "method": {"name": "the phonons' Boltzmann equation by relaxation times, with three-phonon and isotope scattering, and wave-like tunnelling between branches, on forces from r²SCAN", "program": "The DFT code and phono3py 4.13, with our own scripts for the force constants", "known_error": "In our tests near 300 K, some in PBEsol, crystals that were too anharmonic for this method or had imaginary modes came out at 0.3 to 4 times the measured value."}, "notes": ["The crystal is taken as perfectly ordered, and any mixing of its elements on one kind of site, as in a solid solution, would usually lower the conductivity, and greatly if their masses differ widely.", "An element's sites are numbered in the order in which the structure lists them.", "Wavevectors q are in the reciprocal axes of the conventional cell.", "The values leave out spin–orbit coupling.", "The remaining notes are on the crystal's structure and ground state.", "In our tests on compounds of Rh, Ir, Pd, Pt or Au with oxygen or a halogen, the gap in r²SCAN was typically 30 to 50% narrower than HSE06's, which may itself be too wide."], "caution": "Some of these results are doubtful; see the notes after them.", "structure": {"cell": {"a": 8.154, "b": 5.436, "c": 7.888, "beta": 95.17}, "sites": [["Ba", "2a", 0, 0, 0], ["Pt", "2c", 0, 0, 0.5], ["As", "4i", 0.3732, 0, 0.6948], ["O", "4i", 0.2443, 0, 0.5148], ["O", "4i", 0.312, 0, 0.8899], ["O", "8j", 0.0001, 0.2466, 0.3108]], "relaxed_in": "r²SCAN", "starting_structure": "a calculated one, made by putting other elements into a structure from the Materials Project or the Crystallography Open Database and relaxing it with the learned potential PET-OMat"}, "values": {"conductivity_W_per_m_K": null}, "ground_state": {"method": "r²SCAN", "program": "dft", "energy_above_hull_meV_per_atom": 21, "magnetic_order": "none"}, "notes_on_the_results": {"notes": ["The conductivity isn't settled, since the fitted force constants give imaginary phonons, among them one of 2i cm⁻¹ at q = (1, 0, 1/2) (in the Brillouin zone of C2/m), moving the atoms mostly along b, with 76% of its kinetic energy on Ba and 23% on O (16% on O3), which may be the fit's error or a real instability.", "With the imaginary modes simply left out, phono3py gives 2.3 W/(m K) at 300 K, as a mean over directions, with principal values from 1.3 to 3.4. That is by relaxation times and tunnelling, and without four-phonon scattering. It may be far off, and counts as no value. In our test in DFT, five real crystals with modes of up to 110i cm⁻¹ came out at 0.3 to 1.9 times their measured conductivities.", "In its harmonic spectrum, by frozen waves, a mode at Γ or on the zone's boundary is too soft, beside the calculation's noise, to be sure of its frequency or that it's real."]}, "run_times": {"this_property": ["Drawing of randomly displaced supercells: 2 s on 4 vCPUs (AMD EPYC).", "r²SCAN single point, 76 runs: from 5 s (60 atoms, 2×2×2 k-mesh) to 19 s (60 atoms, 16 k-points) on 16 vCPUs (AMD EPYC), summing to 14 min.", "r²SCAN single point, 46 runs: from 14 s (36 atoms, 2×2×2 k-mesh) to 29 s (48 atoms, 2×2×2 k-mesh) on 4 vCPUs (AMD EPYC), summing to 17 min.", "r²SCAN DFPT permittivity and Born charges with their ground state (12 atoms, 96 k-points, further k-points of its own for the field's response): 12 s on 16 vCPUs (AMD EPYC).", "phono3py, harmonic phonons, after a fit of force constants to given forces (12 atoms, 630 q-points): 56 s on 16 vCPUs (Intel Xeon).", "phono3py, phonon Boltzmann transport by relaxation times with three-phonon scattering, after a fit of force constants to given forces (12 atoms, 630 q-points): 2.9 min on 16 vCPUs (Intel Xeon).", "Together these used 5.9 vCPU-hours."]}}